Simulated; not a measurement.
{"formula": "Sr2SmNbO6", "space_group": "P2_1/c", "property": "infrared spectrum", "method": {"name": "r²SCAN, from the harmonic vibrations at Γ and the Born charges", "program": "our DFT code", "known_error": "In our tests of r²SCAN on 200 measured infrared and Raman lines of 41 crystals, half of the frequencies were within 1.6% and nine in ten within 7%, soft ones worst, but no intensity was compared with a measurement; none of those tests used our PAW files with 4f in the core."}, "notes": ["By symmetry, the optical modes are 12Ag + 12Bg, seen in Raman spectra alone; and 17Au + 16Bu, seen in infrared spectra alone.", "Only a few kinds of bond are examined in naming a mode's motion, so it may also stretch others.", "The lines are at their harmonic, transverse frequencies. Stability away from Γ wasn't calculated. Intensities are areas, averaged over directions and for a mole of the formula as it's written. A relative one has the largest as 100, and is null where symmetry forbids the line. Brackets give the direction of the field that is absorbed. Only the main shares of the kinetic energy are given.", "The remaining notes are on the crystal's structure and ground state.", "Sm is calculated as trivalent, with its 4f electrons held in the core, so their moment and levels are left out. Its PAW file is pslibrary's, regenerated with an added f projector that was set by agreement with VASP.", "Sm's empty 4f level may really lie below the conduction band, and narrow the gap.", "The gap in r²SCAN is usually too narrow, unless a real 4f level lies inside it."], "caution": "Some of these results are doubtful; see the notes after them.", "structure": {"cell": {"a": 5.845, "b": 5.969, "c": 10.15, "beta": 124.89}, "sites": [["Sr", "4e", 0.2599, 0.0428, 0.7491], ["Sm", "2a", 0, 0, 0], ["Nb", "2d", 0.5, 0, 0.5], ["O", "4e", 0.1789, 0.0313, 0.2695], ["O", "4e", 0.2712, 0.6898, 0.0454], ["O", "4e", 0.3653, 0.2258, 0.0515]], "relaxed_in": "r²SCAN", "starting_structure": "a calculated one from the Materials Project"}, "values": {"infrared_active_lines": 33, "strongest_line_cm-1": 313, "its_intensity_km_per_mol": 1247, "total_intensity_km_per_mol": 12605, "highest_polar_longitudinal_frequency_cm-1": 690, "lines": [{"frequency_cm-1": 82, "symmetry": "Au (∥ b)", "relative_intensity": 0, "raman_active": false, "kinetic_energy": "Sm 43%, Sr 35%"}, {"frequency_cm-1": 82, "symmetry": "Bu (⊥ b)", "relative_intensity": 10, "raman_active": false, "kinetic_energy": "Sm 42%, Sr 40%, O 17%"}, {"frequency_cm-1": 93, "symmetry": "Au (∥ b)", "relative_intensity": 4, "raman_active": false, "kinetic_energy": "Sr 64%, Nb 17%"}, {"frequency_cm-1": 102, "symmetry": "Bu (⊥ b)", "relative_intensity": 17, "raman_active": false, "kinetic_energy": "Sr 40%, O 31%, Nb 28%"}, {"frequency_cm-1": 109, "symmetry": "Ag", "relative_intensity": null, "raman_active": true, "kinetic_energy": "O 52%, Sr 48%"}, {"frequency_cm-1": 109, "symmetry": "Au (∥ b)", "relative_intensity": 0, "raman_active": false, "kinetic_energy": "Sm 70%, Nb 21%"}, {"frequency_cm-1": 110, "symmetry": "Ag", "relative_intensity": null, "raman_active": true, "kinetic_energy": "Sr 95%"}, {"frequency_cm-1": 114, "symmetry": "Bu (⊥ b)", "relative_intensity": 18, "raman_active": false, "kinetic_energy": "Sr 38%, Sm 32%, O 16%"}, {"frequency_cm-1": 117, "symmetry": "Au (∥ b)", "relative_intensity": 1, "raman_active": false, "kinetic_energy": "Sr 56%, Sm 23%, Nb 15%"}, {"frequency_cm-1": 117, "symmetry": "Bg", "relative_intensity": null, "raman_active": true, "kinetic_energy": "Sr 89%"}, {"frequency_cm-1": 123, "symmetry": "Ag", "relative_intensity": null, "raman_active": true, "kinetic_energy": "Sr 93%"}, {"frequency_cm-1": 140, "symmetry": "Bg", "relative_intensity": null, "raman_active": true, "kinetic_energy": "Sr 82%, O 18%"}, {"frequency_cm-1": 141, "symmetry": "Bu (⊥ b)", "relative_intensity": 13, "raman_active": false, "kinetic_energy": "Sr 54%, O 20%, Sm 20%"}, {"frequency_cm-1": 147, "symmetry": "Au (∥ b)", "relative_intensity": 6, "raman_active": false, "kinetic_energy": "Sr 60%, Sm 26%"}, {"frequency_cm-1": 148, "symmetry": "Bg", "relative_intensity": null, "raman_active": true, "kinetic_energy": "Sr 87%"}, {"frequency_cm-1": 154, "symmetry": "Au (∥ b)", "relative_intensity": 59, "raman_active": false, "kinetic_energy": "O 51%, Sm 25%"}, {"frequency_cm-1": 161, "symmetry": "Bu (⊥ b)", "relative_intensity": 60, "raman_active": false, "kinetic_energy": "Sm 57%, O 28%"}, {"frequency_cm-1": 161, "symmetry": "Bg", "relative_intensity": null, "raman_active": true, "kinetic_energy": "O 73%, Sr 27%", "motion": "turns NbO₆ groups"}, {"frequency_cm-1": 164, "symmetry": "Bu (⊥ b)", "relative_intensity": 84, "raman_active": false, "kinetic_energy": "O 46%, Sm 41%"}, {"frequency_cm-1": 174, "symmetry": "Au (∥ b)", "relative_intensity": 6, "raman_active": false, "kinetic_energy": "O 68%, Sm 19%"}, {"frequency_cm-1": 181, "symmetry": "Bg", "relative_intensity": null, "raman_active": true, "kinetic_energy": "O 97%", "motion": "turns NbO₆ groups"}, {"frequency_cm-1": 184, "symmetry": "Ag", "relative_intensity": null, "raman_active": true, "kinetic_energy": "Sr 52%, O 48%"}, {"frequency_cm-1": 193, "symmetry": "Au (∥ b)", "relative_intensity": 25, "raman_active": false, "kinetic_energy": "O 54%, Nb 21%, Sm 21%"}, {"frequency_cm-1": 201, "symmetry": "Bu (⊥ b)", "relative_intensity": 14, "raman_active": false, "kinetic_energy": "O 43%, Nb 21%, Sr 20%"}, {"frequency_cm-1": 219, "symmetry": "Ag", "relative_intensity": null, "raman_active": true, "kinetic_energy": "O 91%", "motion": "turns NbO₆ groups"}, {"frequency_cm-1": 225, "symmetry": "Au (∥ b)", "relative_intensity": 0, "raman_active": false, "kinetic_energy": "O 74%, Nb 18%", "motion": "bends NbO₆ groups"}, {"frequency_cm-1": 241, "symmetry": "Au (∥ b)", "relative_intensity": 14, "raman_active": false, "kinetic_energy": "O 61%, Nb 19%"}, {"frequency_cm-1": 241, "symmetry": "Bu (⊥ b)", "relative_intensity": 5, "raman_active": false, "kinetic_energy": "O 75%, Nb 15%", "motion": "bends NbO₆ groups"}, {"frequency_cm-1": 251, "symmetry": "Bu (⊥ b)", "relative_intensity": 12, "raman_active": false, "kinetic_energy": "O 66%, Nb 24%", "motion": "bends NbO₆ groups"}, {"frequency_cm-1": 272, "symmetry": "Au (∥ b)", "relative_intensity": 60, "raman_active": false, "kinetic_energy": "O 69%, Nb 23%", "motion": "bends NbO₆ groups"}, {"frequency_cm-1": 274, "symmetry": "Bg", "relative_intensity": null, "raman_active": true, "kinetic_energy": "O 92%", "motion": "turns NbO₆ groups"}, {"frequency_cm-1": 281, "symmetry": "Ag", "relative_intensity": null, "raman_active": true, "kinetic_energy": "O 97%", "motion": "turns NbO₆ groups"}, {"frequency_cm-1": 304, "symmetry": "Au (∥ b)", "relative_intensity": 44, "raman_active": false, "kinetic_energy": "Nb 51%, O 37%", "motion": "bends NbO₆ groups"}, {"frequency_cm-1": 313, "symmetry": "Bu (⊥ b)", "relative_intensity": 100, "raman_active": false, "kinetic_energy": "Nb 52%, O 38%"}, {"frequency_cm-1": 315, "symmetry": "Bu (⊥ b)", "relative_intensity": 68, "raman_active": false, "kinetic_energy": "O 51%, Nb 38%", "motion": "bends NbO₆ groups"}, {"frequency_cm-1": 323, "symmetry": "Bu (⊥ b)", "relative_intensity": 62, "raman_active": false, "kinetic_energy": "O 79%, Nb 17%", "motion": "bends NbO₆ groups"}, {"frequency_cm-1": 346, "symmetry": "Ag", "relative_intensity": null, "raman_active": true, "kinetic_energy": "O 99%", "motion": "bends NbO₆ groups"}, {"frequency_cm-1": 359, "symmetry": "Bu (⊥ b)", "relative_intensity": 7, "raman_active": false, "kinetic_energy": "O 58%, Nb 31%", "motion": "bends NbO₆ groups"}, {"frequency_cm-1": 369, "symmetry": "Au (∥ b)", "relative_intensity": 2, "raman_active": false, "kinetic_energy": "O 59%, Nb 32%", "motion": "bends NbO₆ groups"}, {"frequency_cm-1": 373, "symmetry": "Bg", "relative_intensity": null, "raman_active": true, "kinetic_energy": "O 99%", "motion": "bends NbO₆ groups"}, {"frequency_cm-1": 400, "symmetry": "Bg", "relative_intensity": null, "raman_active": true, "kinetic_energy": "O 99%", "motion": "bends NbO₆ groups"}, {"frequency_cm-1": 411, "symmetry": "Ag", "relative_intensity": null, "raman_active": true, "kinetic_energy": "O 100%", "motion": "bends NbO₆ groups"}, {"frequency_cm-1": 415, "symmetry": "Ag", "relative_intensity": null, "raman_active": true, "kinetic_energy": "O 100%", "motion": "bends NbO₆ groups"}, {"frequency_cm-1": 428, "symmetry": "Au (∥ b)", "relative_intensity": 0, "raman_active": false, "kinetic_energy": "O 87%", "motion": "bends NbO₆ groups"}, {"frequency_cm-1": 444, "symmetry": "Bg", "relative_intensity": null, "raman_active": true, "kinetic_energy": "O 100%", "motion": "bends NbO₆ groups"}, {"frequency_cm-1": 458, "symmetry": "Bu (⊥ b)", "relative_intensity": 13, "raman_active": false, "kinetic_energy": "O 98%", "motion": "stretches Nb–O antisymmetrically"}, {"frequency_cm-1": 466, "symmetry": "Au (∥ b)", "relative_intensity": 85, "raman_active": false, "kinetic_energy": "O 98%", "motion": "stretches Nb–O antisymmetrically"}, {"frequency_cm-1": 473, "symmetry": "Au (∥ b)", "relative_intensity": 30, "raman_active": false, "kinetic_energy": "O 93%", "motion": "stretches Nb–O antisymmetrically"}, {"frequency_cm-1": 477, "symmetry": "Bu (⊥ b)", "relative_intensity": 97, "raman_active": false, "kinetic_energy": "O 98%", "motion": "stretches Nb–O antisymmetrically"}, {"frequency_cm-1": 491, "symmetry": "Bu (⊥ b)", "relative_intensity": 89, "raman_active": false, "kinetic_energy": "O 98%", "motion": "stretches Nb–O antisymmetrically"}, {"frequency_cm-1": 499, "symmetry": "Au (∥ b)", "relative_intensity": 2, "raman_active": false, "kinetic_energy": "O 86%", "motion": "stretches Nb–O antisymmetrically"}, {"frequency_cm-1": 528, "symmetry": "Ag", "relative_intensity": null, "raman_active": true, "kinetic_energy": "O 100%", "motion": "stretches Nb–O antisymmetrically"}, {"frequency_cm-1": 536, "symmetry": "Bg", "relative_intensity": null, "raman_active": true, "kinetic_energy": "O 100%", "motion": "stretches Nb–O antisymmetrically"}, {"frequency_cm-1": 542, "symmetry": "Ag", "relative_intensity": null, "raman_active": true, "kinetic_energy": "O 100%", "motion": "stretches Nb–O antisymmetrically"}, {"frequency_cm-1": 673, "symmetry": "Bg", "relative_intensity": null, "raman_active": true, "kinetic_energy": "O 99%", "motion": "stretches Nb–O antisymmetrically"}, {"frequency_cm-1": 758, "symmetry": "Bg", "relative_intensity": null, "raman_active": true, "kinetic_energy": "O 100%", "motion": "stretches Nb–O symmetrically"}, {"frequency_cm-1": 769, "symmetry": "Ag", "relative_intensity": null, "raman_active": true, "kinetic_energy": "O 100%", "motion": "stretches Nb–O symmetrically"}]}, "ground_state": {"method": "r²SCAN", "program": "our DFT code", "energy_above_hull_meV_per_atom": 0, "magnetic_order_without_4f_moments": "none"}, "notes_on_the_results": {"notes": ["The second strongest line, at 477 cm⁻¹, is 97% as strong as the strongest, so a small error could make them change places.", "The Born charges, as means over directions and each element's atoms, are 2.46 for Sr, 4.72 for Sm, 6.92 for Nb and −2.76 for O. A line's dipole needn't follow from the mean Born charges, since their principal values run from −4.64 to −1.72 for O.", "The remaining notes are on the crystal's structure and ground state.", "Learned potentials relaxed some other structures of this formula and put them higher, and DFT didn't calculate them, so one may still be lower."]}, "run_times": {"this_property": ["Our DFT code, r²SCAN DFPT Γ-point phonons, permittivity and Born charges with their ground state (20 atoms, 36 k-points, 144-point k-mesh for the field's response in a reduced basis): 7.3 min on 16 vCPUs (Intel Xeon)."]}}